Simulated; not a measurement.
{"material": "V3GeN", "space_group": "Cmcm (63)", "method": "Plane-wave PAW DFT in our DFT code, on a perfect, fully ordered crystal, which may really be disordered, or stable only at another pressure or temperature. The main method, r²SCAN, relaxed it at 0 K within its space group, and searched its primitive cell for a lower electronic or magnetic state. Its Fermi surface is in r²SCAN, PBEsol, LAK (the meta-GGA of Lebeda, Aschebrock and Kümmel), HSE06 and r²SCAN with spin–orbit coupling, all from that structure and any moments, with no further search. Spin–orbit coupling is left out unless it's named. The interpolated bands were cut into sheets at a row of energies, for a thermal mean at 295 K, and Chambers's formula was summed over the electrons' semiclassical orbits on them, without magnetic breakdown. Except in any section on phonons, the scattering isn't calculated. Every state is assumed to have either the same mean free path λ or the same relaxation time, whose size then cancels from the weak-field Hall coefficient. In r²SCAN, PBEsol, LAK and r²SCAN with spin–orbit coupling the sheets are the program's coarser ones, since the run with the usual ones failed. The Hall tensors for assumed scattering in r²SCAN, PBEsol, LAK and r²SCAN with spin–orbit coupling, at 295 K, and any bands' parts of them, come instead from further runs, in which our own code summed the weak-field limit of Chambers's formula over the sheets' triangles, with no orbits. Those sheets were cut at the usual accuracy, though in PBEsol, LAK and r²SCAN with spin–orbit coupling without the program's optional refinement.", "definitions": "The Hall tensor R is that of E = (R B) × J, and is negative for electrons. Its mean is a third of its trace. The Hall density is 1/|eR|, from that mean, and counts the carriers only for a single round pocket. ρλ is the resistivity times an equal path, and its mean is that of the mean conductivity. The Hall mobility is the size of the mean R over the mean resistivity, so in an anisotropic metal it mixes directions. It's left out where the anisotropy is extreme, or puts it above the mobility for every choice of axes. The ballistic conductance is per area of the named plane. x lies along a, y in the plane of a and b, and z at right angles to both.", "tests": "Our tests, as shares of a Hall tensor's largest component (or of 0.5e-10 m³/C, if that is more), for assumed scattering: in the main method, finer meshes and sheets moved about 4,000 metals' tensors at 0 K by a median 0.3%, about one in 100 by over 10%, and the worst by 56%. Our own sum over the triangles stands in for the orbits where the usual sheets failed, where ρλ differs over tenfold between directions, or where the tensors at 0 and 295 K lie very far apart. In PBEsol, VASP with BoltzTraP2 repeated 131 cells of up to 8 atoms within a median 2.5% for equal paths and 5% for equal times, though a tenth were over about 20% off, and the worst 73%. The finer settings moved the mean transverse magnetoresistance at 100 T nm by a median 0.3% of itself and up to 20%, where it's over 0.001%. HSE06's k-mesh is twice as coarse as the others', and neither it nor the phonons' meshes were tested.", "lab_check": "Our Hall coefficients missed their lab check, which was fixed beforehand for equal paths. In 15 nonmagnetic compounds at room temperature, two of them silicides and none an aluminide, the main method's differed from the measured ones by a median 59%, with one sign wrong, and 5 of 14 elements' signs were wrong too. For equal times the compounds' differed by 57%, with no sign wrong. With the phonons' own scattering they differed by 39%, with no sign wrong, in the 14 that gave a value. Most of the measurements are of films or were read off figures, and three doubtful ones were left out. Other studies of three of our worst misses, which we looked for only afterwards, differ from those used by up to tenfold and lie nearer to ours, so these figures may overstate our errors up to twofold.", "doubts": ["Some of these results are doubtful; see the notes after them."], "with_the_phonons'_scattering": "Its phonons weren't calculated, so its stability is unchecked too.", "Hall_coefficient_at_295_K_for_assumed_scattering_1e-10_m3_C": {"r²SCAN": {"equal_mean_free_paths": {"field along a": 0.498, "field along b": -0.929, "field along c": -3.06, "mean": -1.16}, "equal_relaxation_times": {"field along a": -1.13, "field along b": -1.46, "field along c": -4.79, "mean": -2.46}}, "PBEsol": {"equal_mean_free_paths": {"field along a": 1.04, "field along b": -1.0, "field along c": -2.59, "mean": -0.849}, "equal_relaxation_times": {"field along a": -0.846, "field along b": -1.45, "field along c": -4.78, "mean": -2.36}}, "LAK": {"equal_mean_free_paths": {"field along a": 0.169, "field along b": -0.979, "field along c": -3.79, "mean": -1.53}, "equal_relaxation_times": {"field along a": -1.48, "field along b": -1.56, "field along c": -5.04, "mean": -2.69}}, "HSE06": {"equal_mean_free_paths": {"field along a": 0.092, "field along b": -0.63, "field along c": -5.79, "mean": -2.11}, "equal_relaxation_times": {"field along a": -1.22, "field along b": -0.757, "field along c": -5.79, "mean": -2.59}}, "r²SCAN with spin–orbit coupling": {"equal_mean_free_paths": {"field along a": 0.511, "field along b": -0.881, "field along c": -3.12, "mean": -1.16}, "equal_relaxation_times": {"field along a": -1.2, "field along b": -1.45, "field along c": -4.9, "mean": -2.52}}}, "its_mean_for_equal_paths": {"sign": "All 5 methods with a value have it negative, though they share that assumption.", "range_across_methods_1e-10_m3_C": 1.26, "as_percent_of_their_mean_size": 93.0}, "from_that_mean": {"r²SCAN": {"sign": "as of electrons", "Hall_density_1e22_per_cm3": 5.36, "Hall_density_per_atom": 0.629, "Hall_mobility_for_each_nm_of_path_cm2_V_s": 0.99}, "PBEsol": {"sign": "as of electrons", "Hall_density_1e22_per_cm3": 7.35, "Hall_density_per_atom": 0.863, "Hall_mobility_for_each_nm_of_path_cm2_V_s": 0.735}, "LAK": {"sign": "as of electrons", "Hall_density_1e22_per_cm3": 4.07, "Hall_density_per_atom": 0.478, "Hall_mobility_for_each_nm_of_path_cm2_V_s": 1.29}, "HSE06": {"sign": "as of electrons", "Hall_density_1e22_per_cm3": 2.96, "Hall_density_per_atom": 0.347, "Hall_mobility_for_each_nm_of_path_cm2_V_s": 1.59}, "r²SCAN with spin–orbit coupling": {"sign": "as of electrons", "Hall_density_1e22_per_cm3": 5.37, "Hall_density_per_atom": 0.629, "Hall_mobility_for_each_nm_of_path_cm2_V_s": 0.979}}, "by_band_in_r²SCAN_for_equal_paths": {"about": "The bands near the Fermi level, upwards in energy, but for those with next to no part. Two that a screw axis sticks together on a face of the zone count as one.", "bands": [{"percent_of_the_conductivity": 45.6, "part_of_the_mean_Hall_coefficient_1e-10_m3_C": 1.6}, {"percent_of_the_conductivity": 53.7, "part_of_the_mean_Hall_coefficient_1e-10_m3_C": -2.58}, {"percent_of_the_conductivity": 0.7, "part_of_the_mean_Hall_coefficient_1e-10_m3_C": -0.185}]}, "magnetoresistance": {"about": "The rise of the resistivity in a field, in % and to no finer than 0.001, for equal paths. It depends only on the field times the path. A mean is over fields and currents along x, y and z. These values have no lab check.", "transverse_mean": {"r²SCAN": {"100 T nm": 1.9, "1000 T nm": 38.0}, "PBEsol": {"100 T nm": 1.8, "1000 T nm": 37.0}, "LAK": {"100 T nm": 2.0, "1000 T nm": 39.0}, "HSE06": {"100 T nm": 1.8, "1000 T nm": 37.0}, "r²SCAN with spin–orbit coupling": {"100 T nm": 2.3, "1000 T nm": 44.0}}, "longitudinal_mean": {"r²SCAN": {"100 T nm": 0.82, "1000 T nm": 16.0}, "PBEsol": {"100 T nm": 0.8, "1000 T nm": 15.0}, "LAK": {"100 T nm": 0.84, "1000 T nm": 16.0}, "HSE06": {"100 T nm": 0.73, "1000 T nm": 13.0}, "r²SCAN with spin–orbit coupling": {"100 T nm": 0.78, "1000 T nm": 14.0}}, "in_r²SCAN_at_100_T_nm": {"field along x": {"current along x": 0.71, "current along y": 2.0, "current along z": 2.2}, "field along y": {"current along x": 1.2, "current along y": 0.95, "current along z": 2.7}, "field along z": {"current along x": 1.2, "current along y": 2.2, "current along z": 0.79}}}, "Fermi_surface": {"r²SCAN": {"rho_lambda_1e-16_ohm_m2": {"along a": 11.9, "along b": 13.3, "along c": 10.4, "mean": 11.8}, "mean_speed_1e5_m_s": 2.93, "ballistic_conductance_1e15_S_m2": {"(001)": 0.637, "(100)": 0.6, "(010)": 0.547, "(110)": 0.601, "(101)": 0.641, "(011)": 0.656, "(111)": 0.64}}, "PBEsol": {"rho_lambda_1e-16_ohm_m2": {"along a": 11.3, "along b": 13.9, "along c": 10.0, "mean": 11.5}, "mean_speed_1e5_m_s": 2.75, "ballistic_conductance_1e15_S_m2": {"(001)": 0.655, "(100)": 0.623, "(010)": 0.534, "(110)": 0.622, "(101)": 0.665, "(011)": 0.667, "(111)": 0.662}}, "LAK": {"rho_lambda_1e-16_ohm_m2": {"along a": 12.3, "along b": 13.0, "along c": 10.7, "mean": 11.9}, "mean_speed_1e5_m_s": 3.04, "ballistic_conductance_1e15_S_m2": {"(001)": 0.622, "(100)": 0.584, "(010)": 0.554, "(110)": 0.586, "(101)": 0.626, "(011)": 0.649, "(111)": 0.625}}, "HSE06": {"rho_lambda_1e-16_ohm_m2": {"along a": 13.5, "along b": 13.3, "along c": 13.0, "mean": 13.2}, "mean_speed_1e5_m_s": 3.98, "ballistic_conductance_1e15_S_m2": {"(001)": 0.526, "(100)": 0.529, "(010)": 0.528, "(110)": 0.532, "(101)": 0.561, "(011)": 0.572, "(111)": 0.563}}, "r²SCAN with spin–orbit coupling": {"rho_lambda_1e-16_ohm_m2": {"along a": 11.9, "along b": 13.3, "along c": 10.7, "mean": 11.9}, "mean_speed_1e5_m_s": 2.92, "ballistic_conductance_1e15_S_m2": {"(001)": 0.622, "(100)": 0.597, "(010)": 0.544, "(110)": 0.598, "(101)": 0.636, "(011)": 0.645, "(111)": 0.635}}}, "at_0_K": {"Hall_coefficient_1e-10_m3_C": {"r²SCAN": {"equal_mean_free_paths": {"field along a": 1.88, "field along b": -0.93, "field along c": -3.1, "mean": -0.717}, "equal_relaxation_times": {"field along a": -0.84, "field along b": -1.26, "field along c": -4.75, "mean": -2.28}}}, "largest_change_of_a_component_with_finer_meshes_and_sheets_in_r²SCAN": {"equal_mean_free_paths": {"1e-10_m3_C": 0.005, "percent_of_the_largest_component": 0.2}, "equal_relaxation_times": {"1e-10_m3_C": 0.006, "percent_of_the_largest_component": 0.1}}}, "copper_calculated_likewise": {"Hall_coefficient_at_295_K_1e-10_m3_C": {"with_the_phonons'_scattering": {"r²SCAN": -0.399, "PBEsol": -0.389, "RPBE": -0.477}, "equal_mean_free_paths": {"r²SCAN": -0.357, "PBEsol": -0.358, "LAK": -0.35, "HSE06": -0.375}, "equal_relaxation_times": {"r²SCAN": -0.452, "PBEsol": -0.453, "LAK": -0.444, "HSE06": -0.472}}, "transverse_magnetoresistance_at_100_T_nm_percent": {"r²SCAN": 0.027, "PBEsol": 0.027, "LAK": 0.027, "HSE06": 0.028}}, "structure_in_r²SCAN": {"conventional_cell": {"lengths_A": [3.0275, 10.0448, 7.7128], "angles_deg": [90.0, 90.0, 90.0]}, "primitive_vectors_A": [[1.5138, -5.0224, 0.0], [1.5138, 5.0224, 0.0], [0.0, 0.0, 7.7128]], "fractional_sites": [["V", 0.9645, 0.0355, 0.25], ["V", 0.0355, 0.9645, 0.75], ["V", 0.6266, 0.3734, 0.0459], ["V", 0.3734, 0.6266, 0.5459], ["V", 0.6266, 0.3734, 0.4541], ["V", 0.3734, 0.6266, 0.9541], ["Ge", 0.2582, 0.7418, 0.25], ["Ge", 0.7418, 0.2582, 0.75], ["N", 0.0, 0.0, 0.0], ["N", 0.0, 0.0, 0.5]]}, "notes_on_the_results": {"doubts": ["In r²SCAN the search couldn't confirm that it has no lower, magnetic state.", "In HSE06 the program warned of a possible lower state, with a gap or unpaired spins, though true metals can get that warning too. None was searched for.", "For a field along at least one axis, the Hall coefficient's sign depends on the scattering."]}, "run_times": ["r²SCAN relaxation of the crystal, with a search for lower electronic states, in our DFT code (10 atoms): 299 s on 32 vCPUs (AMD EPYC).", "r²SCAN Fermi sheets at 295 K, with their orbits in a magnetic field, in our DFT code, in which at least one calculation stopped for want of memory: 129 s on 16 vCPUs (AMD EPYC).", "r²SCAN Fermi sheets at 295 K, with their orbits in a magnetic field, in our DFT code (10 atoms): 54 s on 16 vCPUs (AMD EPYC).", "r²SCAN Fermi sheets at 0 K, with their orbits in a magnetic field, in our DFT code, 2 runs (10 atoms): 72 to 90 s each on 16 vCPUs (AMD EPYC, Intel Xeon).", "PBEsol Fermi sheets at 295 K, with their orbits in a magnetic field, in our DFT code, in which at least one calculation stopped for want of memory: 122 s on 16 vCPUs (Intel Xeon).", "PBEsol Fermi sheets at 295 K, with their orbits in a magnetic field, in our DFT code (10 atoms): 69 s on 16 vCPUs (Intel Xeon).", "LAK Fermi sheets at 295 K, with their orbits in a magnetic field, in our DFT code, in which at least one calculation stopped for want of memory: 251 s on 16 vCPUs (Intel Xeon).", "LAK Fermi sheets at 295 K, with their orbits in a magnetic field, in our DFT code (10 atoms): 46 s on 16 vCPUs (AMD EPYC).", "HSE06 Fermi sheets at 295 K, with their orbits in a magnetic field, in our DFT code (10 atoms): 394 s on 16 vCPUs (AMD EPYC).", "r²SCAN with spin–orbit coupling Fermi sheets at 295 K, with their orbits in a magnetic field, in our DFT code, in which at least one calculation stopped for want of memory: 476 s on 16 vCPUs (Intel Xeon).", "r²SCAN with spin–orbit coupling Fermi sheets at 295 K, with their orbits in a magnetic field, in our DFT code (10 atoms): 205 s on 16 vCPUs (Intel Xeon).", "r²SCAN Fermi sheets at 295 K, for the sum over their triangles, in our DFT code (10 atoms): 984 s on 16 vCPUs (Intel Xeon).", "PBEsol Fermi sheets at 295 K, for the sum over their triangles, in our DFT code (10 atoms): 34 s on 16 vCPUs (AMD EPYC).", "LAK Fermi sheets at 295 K, for the sum over their triangles, in our DFT code (10 atoms): 106 s on 16 vCPUs (Intel Xeon).", "r²SCAN with spin–orbit coupling Fermi sheets at 295 K, for the sum over their triangles, in our DFT code, in which at least one calculation stopped for want of memory: 461 s on 16 vCPUs (Intel Xeon).", "r²SCAN with spin–orbit coupling Fermi sheets at 295 K, for the sum over their triangles, in our DFT code (10 atoms): 110 s on 32 vCPUs (AMD EPYC)."]}